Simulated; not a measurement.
{"material": "Si₀.₈₄₃₇₅Ge₀.₁₅₆₂₅/Ge on Ge(110)", "family": "junctions of silicon, germanium and tin", "design": {"substrate": "Ge", "face": "110", "first": "Si0.84375Ge0.15625", "second": "Ge"}, "junction": "Si₀.₈₄₃₇₅Ge₀.₁₅₆₂₅/Ge on Ge(110)", "substrate": "Ge", "face": "110", "method": "VASP. Each layer is strained to the substrate's lattice and relaxed in r²SCAN+rVV10. Its band edges are HSE06's, plus the shift that spin–orbit coupling gives the valence edge in r²SCAN. A superlattice of the two, relaxed in r²SCAN, lines them up. An alloy's conduction edge is the centre of its lowest unfolded valley. Its valence edge comes from the centre of its cell's three top levels, split again by the standard three-band formula, with its parents' calculated splitting under this strain and the cell's own strength of spin–orbit coupling.", "check_against_measurements": {"summary": "Against 19 measured junctions on (001), the barrier for holes missed by 0.10 eV on average, which passed narrowly. Most were measured by only one laboratory each, 17 have pure silicon as one side, and only three differ in tin, by up to 10%. The four barriers for electrons all join silicon to alloys with at most 35% germanium, so those in germanium-rich or tin alloys are unchecked, as are junctions of germanium with its tin alloys, the (110) face and the gaps.", "properties": {"barrier for holes": {"bar": "met", "least_change_taken_as_resolved": "0.2 eV"}, "barrier for electrons": {"bar": "missed, with only four measured junctions against the six needed, though those were 0.05 eV off on average", "least_change_taken_as_resolved": "0.2 eV"}}}, "limits": "The atoms are at rest and the interfaces abrupt. Each layer is taken as coherent and uniform, whether or not it could be grown so. This method's gaps are mostly too small, by up to about 0.3 eV in cubic III–V compounds, 0.5 in cubic II–VI ones and 0.9 in ZnO, so it can close a narrow gap that is really open. Against the centre of the top levels in cells of 256 atoms, in r²SCAN without spin–orbit coupling, an alloy's valence edge was mostly within 0.04 eV, but up to 0.12 too low in alloys of very unlike anions, whose highest, partly localised level lay up to 0.18 above it. The small cell also mixes the valleys, so the conduction edge can lie 0.3 eV above the cell's lowest level, and is then uncertain by about 0.1.", "definition": "A barrier is the step in energy that a carrier meets in passing from the first layer into the second, as the mean of the superlattice's two interfaces. For electrons it is the second layer's conduction edge less the first's, and for holes the first layer's valence edge less the second's.", "barriers_eV": {"HSE06": {"electrons": 0.363, "holes": -0.384}, "HSE06 with spin–orbit coupling": {"electrons": 0.363, "holes": -0.476}}, "alignment_as_calculated": "of type II, with electrons in the first layer and holes in the second, whose edges lie 0.35 eV apart", "first_layer": {"material": "Si0.84375Ge0.15625", "cell": "one special quasirandom structure of 32 atoms", "unstrained_a_by_Vegards_law_A": 5.466, "mean_strain_in_plane_percent": 3.37, "strain_along_growth_axis_percent": -1.43, "mean_tensile_stress_in_plane_GPa": 6.9, "mean_bond_lengths_A": {"Ge–Ge": 2.499, "Si–Ge": 2.431, "Si–Si": 2.399}, "band_gap_eV": {"HSE06": 0.833, "HSE06 with spin–orbit coupling": 0.83}, "HSE06_valleys_above_conduction_edge_eV": {"Δ": [0.0, 0.0, 0.06], "X": [0.11, 0.1, 0.0], "L": [0.4, 0.41, 0.85, 0.86], "Γ": [1.54]}, "splitting_of_top_two_valence_bands_from_its_parents_under_this_strain_eV": 0.394, "small_cells_own_highest_level_above_the_valence_edge_eV": -0.011, "structure_before_relaxing": {"cell_A": [[7.99, 0.0, 0.0], [0.0, 11.3, 0.0], [0.0, 0.0, 7.578]], "symbols": ["Si", "Si", "Si", "Si", "Ge", "Si", "Si", "Si", "Si", "Si", "Si", "Si", "Si", "Si", "Si", "Si", "Si", "Si", "Si", "Ge", "Si", "Ge", "Si", "Si", "Si", "Si", "Si", "Ge", "Si", "Si", "Si", "Ge"], "positions_A": [[0.0, 0.0, 0.947], [0.0, 1.412, 2.842], [1.998, 2.825, 2.842], [1.998, 4.238, 0.947], [0.0, 0.0, 4.736], [0.0, 1.412, 6.631], [1.998, 2.825, 6.631], [1.998, 4.238, 4.736], [0.0, 5.65, 0.947], [0.0, 7.062, 2.842], [1.998, 8.475, 2.842], [1.998, 9.888, 0.947], [0.0, 5.65, 4.736], [0.0, 7.062, 6.631], [1.998, 8.475, 6.631], [1.998, 9.888, 4.736], [3.995, 0.0, 0.947], [3.995, 1.412, 2.842], [5.993, 2.825, 2.842], [5.993, 4.238, 0.947], [3.995, 0.0, 4.736], [3.995, 1.412, 6.631], [5.993, 2.825, 6.631], [5.993, 4.238, 4.736], [3.995, 5.65, 0.947], [3.995, 7.062, 2.842], [5.993, 8.475, 2.842], [5.993, 9.888, 0.947], [3.995, 5.65, 4.736], [3.995, 7.062, 6.631], [5.993, 8.475, 6.631], [5.993, 9.888, 4.736]]}, "structure_after_relaxing": {"cell_A": [[7.99, 0.0, 0.0], [0.0, 11.3, 0.0], [0.0, 0.0, 7.62]], "symbols": ["Si", "Si", "Si", "Si", "Ge", "Si", "Si", "Si", "Si", "Si", "Si", "Si", "Si", "Si", "Si", "Si", "Si", "Si", "Si", "Ge", "Si", "Ge", "Si", "Si", "Si", "Si", "Si", "Ge", "Si", "Si", "Si", "Ge"], "positions_A": [[0.027, 0.01, 0.953], [0.01, 1.452, 2.837], [2.0, 2.827, 2.855], [1.997, 4.264, 0.957], [0.03, -0.002, 4.762], [0.011, 1.454, 6.687], [1.974, 2.85, 6.67], [1.994, 4.258, 4.758], [0.029, 5.658, 0.957], [0.01, 7.072, 2.862], [1.999, 8.457, 2.857], [1.995, 9.898, 0.956], [0.004, 5.635, 4.758], [0.01, 7.07, 6.663], [2.002, 8.462, 6.667], [2.02, 9.876, 4.759], [3.97, -0.014, 0.976], [3.983, 1.427, 2.86], [5.99, 2.795, 2.877], [5.993, 4.264, 0.957], [3.965, -0.021, 4.739], [3.983, 1.435, 6.664], [6.015, 2.818, 6.648], [5.997, 4.251, 4.758], [3.966, 5.65, 0.952], [3.986, 7.064, 2.857], [5.993, 8.41, 2.852], [5.997, 9.898, 0.956], [3.992, 5.629, 4.762], [3.986, 7.065, 6.668], [5.989, 8.415, 6.673], [5.968, 9.872, 4.759]]}}, "second_layer": {"material": "Ge", "cell": "four atoms", "unstrained_a_by_Vegards_law_A": 5.65, "mean_strain_in_plane_percent": 0.0, "strain_along_growth_axis_percent": -0.0, "mean_tensile_stress_in_plane_GPa": -0.1, "mean_bond_lengths_A": {"Ge–Ge": 2.447}, "band_gap_eV": {"HSE06": 0.812, "HSE06 with spin–orbit coupling": 0.716}, "HSE06_valleys_above_conduction_edge_eV": {"L": [-0.0, -0.0, 0.0, 0.0], "Γ": [0.09], "Δ": [0.24, 0.24, 0.24], "X": [0.44, 0.44, 0.44]}, "r2SCAN_splitting_of_top_two_valence_bands_eV": 0.0, "structure_before_relaxing": {"cell_A": [[3.995, 0.0, 0.0], [0.0, 5.65, 0.0], [0.0, 0.0, 3.995]], "symbols": ["Ge", "Ge", "Ge", "Ge"], "positions_A": [[0.0, 0.0, 0.999], [0.0, 1.412, 2.996], [1.998, 2.825, 2.996], [1.998, 4.238, 0.999]]}, "structure_after_relaxing": {"cell_A": [[3.995, 0.0, 0.0], [0.0, 5.65, 0.0], [0.0, 0.0, 3.995]], "symbols": ["Ge", "Ge", "Ge", "Ge"], "positions_A": [[0.0, 0.0, 0.999], [0.0, 1.412, 2.996], [1.998, 2.825, 2.996], [1.998, 4.238, 0.999]]}}, "superlattice_before_relaxing": {"cell_A": [[7.99, 0.0, 0.0], [0.0, 11.3, 0.0], [0.0, 0.0, 31.22]], "symbols": ["Si", "Si", "Si", "Si", "Ge", "Si", "Si", "Si", "Si", "Si", "Si", "Si", "Si", "Si", "Si", "Si", "Si", "Si", "Si", "Ge", "Si", "Ge", "Si", "Si", "Si", "Si", "Si", "Ge", "Si", "Si", "Si", "Ge", "Si", "Si", "Si", "Si", "Ge", "Si", "Si", "Si", "Si", "Si", "Si", "Si", "Si", "Si", "Si", "Si", "Si", "Si", "Si", "Ge", "Si", "Ge", "Si", "Si", "Si", "Si", "Si", "Ge", "Si", "Si", "Si", "Ge", "Ge", "Ge", "Ge", "Ge", "Ge", "Ge", "Ge", "Ge", "Ge", "Ge", "Ge", "Ge", "Ge", "Ge", "Ge", "Ge", "Ge", "Ge", "Ge", "Ge", "Ge", "Ge", "Ge", "Ge", "Ge", "Ge", "Ge", "Ge", "Ge", "Ge", "Ge", "Ge", "Ge", "Ge", "Ge", "Ge", "Ge", "Ge", "Ge", "Ge", "Ge", "Ge", "Ge", "Ge", "Ge", "Ge", "Ge", "Ge", "Ge", "Ge", "Ge", "Ge", "Ge", "Ge", "Ge", "Ge", "Ge", "Ge", "Ge", "Ge", "Ge", "Ge", "Ge", "Ge"], "positions_A": [[0.027, 0.01, 0.953], [0.01, 1.452, 2.837], [2.0, 2.827, 2.855], [1.997, 4.264, 0.957], [0.03, 11.298, 4.762], [0.011, 1.454, 6.687], [1.974, 2.85, 6.67], [1.994, 4.258, 4.758], [0.029, 5.658, 0.957], [0.01, 7.072, 2.862], [1.999, 8.457, 2.857], [1.995, 9.898, 0.956], [0.004, 5.635, 4.758], [0.01, 7.07, 6.663], [2.002, 8.462, 6.667], [2.02, 9.876, 4.759], [3.97, 11.286, 0.976], [3.983, 1.427, 2.86], [5.99, 2.795, 2.877], [5.993, 4.264, 0.957], [3.965, 11.279, 4.739], [3.983, 1.435, 6.664], [6.015, 2.818, 6.648], [5.997, 4.251, 4.758], [3.966, 5.65, 0.952], [3.986, 7.064, 2.857], [5.993, 8.41, 2.852], [5.997, 9.898, 0.956], [3.992, 5.629, 4.762], [3.986, 7.065, 6.668], [5.989, 8.415, 6.673], [5.968, 9.872, 4.759], [0.027, 0.01, 8.573], [0.01, 1.452, 10.457], [2.0, 2.827, 10.474], [1.997, 4.264, 8.576], [0.03, 11.298, 12.382], [0.011, 1.454, 14.307], [1.974, 2.85, 14.29], [1.994, 4.258, 12.378], [0.029, 5.658, 8.577], [0.01, 7.072, 10.481], [1.999, 8.457, 10.477], [1.995, 9.898, 8.576], [0.004, 5.635, 12.377], [0.01, 7.07, 14.283], [2.002, 8.462, 14.287], [2.02, 9.876, 12.378], [3.97, 11.286, 8.595], [3.983, 1.427, 10.48], [5.99, 2.795, 10.497], [5.993, 4.264, 8.576], [3.965, 11.279, 12.358], [3.983, 1.435, 14.284], [6.015, 2.818, 14.267], [5.997, 4.251, 12.378], [3.966, 5.65, 8.572], [3.986, 7.064, 10.476], [5.993, 8.41, 10.471], [5.997, 9.898, 8.576], [3.992, 5.629, 12.382], [3.986, 7.065, 14.287], [5.989, 8.415, 14.292], [5.968, 9.872, 12.378], [7.99, 0.0, 16.238], [7.99, 1.412, 18.236], [1.998, 2.825, 18.236], [1.998, 4.238, 16.238], [7.99, 0.0, 20.233], [7.99, 1.412, 22.231], [1.998, 2.825, 22.231], [1.998, 4.238, 20.233], [7.99, 0.0, 24.228], [7.99, 1.412, 26.226], [1.998, 2.825, 26.226], [1.998, 4.238, 24.228], [7.99, 0.0, 28.224], [7.99, 1.412, 30.221], [1.998, 2.825, 30.221], [1.998, 4.238, 28.224], [7.99, 5.65, 16.238], [7.99, 7.062, 18.236], [1.998, 8.475, 18.236], [1.998, 9.888, 16.238], [7.99, 5.65, 20.233], [7.99, 7.062, 22.231], [1.998, 8.475, 22.231], [1.998, 9.888, 20.233], [7.99, 5.65, 24.228], [7.99, 7.062, 26.226], [1.998, 8.475, 26.226], [1.998, 9.888, 24.228], [7.99, 5.65, 28.224], [7.99, 7.062, 30.221], [1.998, 8.475, 30.221], [1.998, 9.888, 28.224], [3.995, 0.0, 16.238], [3.995, 1.412, 18.236], [5.993, 2.825, 18.236], [5.993, 4.238, 16.238], [3.995, 0.0, 20.233], [3.995, 1.412, 22.231], [5.993, 2.825, 22.231], [5.993, 4.238, 20.233], [3.995, 0.0, 24.228], [3.995, 1.412, 26.226], [5.993, 2.825, 26.226], [5.993, 4.238, 24.228], [3.995, 0.0, 28.224], [3.995, 1.412, 30.221], [5.993, 2.825, 30.221], [5.993, 4.238, 28.224], [3.995, 5.65, 16.238], [3.995, 7.062, 18.236], [5.993, 8.475, 18.236], [5.993, 9.888, 16.238], [3.995, 5.65, 20.233], [3.995, 7.062, 22.231], [5.993, 8.475, 22.231], [5.993, 9.888, 20.233], [3.995, 5.65, 24.228], [3.995, 7.062, 26.226], [5.993, 8.475, 26.226], [5.993, 9.888, 24.228], [3.995, 5.65, 28.224], [3.995, 7.062, 30.221], [5.993, 8.475, 30.221], [5.993, 9.888, 28.224]]}, "superlattice_after_relaxing": {"cell_A": [[7.99, 0.0, 0.0], [0.0, 11.3, 0.0], [0.0, 0.0, 31.22]], "symbols": ["Si", "Si", "Si", "Si", "Ge", "Si", "Si", "Si", "Si", "Si", "Si", "Si", "Si", "Si", "Si", "Si", "Si", "Si", "Si", "Ge", "Si", "Ge", "Si", "Si", "Si", "Si", "Si", "Ge", "Si", "Si", "Si", "Ge", "Si", "Si", "Si", "Si", "Ge", "Si", "Si", "Si", "Si", "Si", "Si", "Si", "Si", "Si", "Si", "Si", "Si", "Si", "Si", "Ge", "Si", "Ge", "Si", "Si", "Si", "Si", "Si", "Ge", "Si", "Si", "Si", "Ge", "Ge", "Ge", "Ge", "Ge", "Ge", "Ge", "Ge", "Ge", "Ge", "Ge", "Ge", "Ge", "Ge", "Ge", "Ge", "Ge", "Ge", "Ge", "Ge", "Ge", "Ge", "Ge", "Ge", "Ge", "Ge", "Ge", "Ge", "Ge", "Ge", "Ge", "Ge", "Ge", "Ge", "Ge", "Ge", "Ge", "Ge", "Ge", "Ge", "Ge", "Ge", "Ge", "Ge", "Ge", "Ge", "Ge", "Ge", "Ge", "Ge", "Ge", "Ge", "Ge", "Ge", "Ge", "Ge", "Ge", "Ge", "Ge", "Ge", "Ge", "Ge", "Ge", "Ge", "Ge"], "positions_A": [[0.028, -0.005, 0.99], [0.012, 1.461, 2.846], [2.0, 2.828, 2.869], [2.0, 4.272, 0.987], [0.031, 11.298, 4.764], [0.011, 1.456, 6.688], [1.974, 2.851, 6.673], [1.993, 4.262, 4.766], [0.03, 5.637, 0.991], [0.011, 7.074, 2.872], [2.0, 8.453, 2.87], [1.999, 9.921, 0.998], [0.004, 5.636, 4.764], [0.01, 7.073, 6.665], [2.002, 8.462, 6.669], [2.021, 9.877, 4.763], [3.968, 11.29, 0.992], [3.982, 1.437, 2.866], [5.989, 2.792, 2.893], [5.991, 4.273, 0.991], [3.964, 11.28, 4.737], [3.983, 1.436, 6.663], [6.016, 2.818, 6.65], [5.997, 4.255, 4.765], [3.966, 5.637, 0.986], [3.985, 7.066, 2.87], [5.991, 8.403, 2.855], [5.993, 9.922, 0.987], [3.992, 5.629, 4.77], [3.986, 7.066, 6.67], [5.989, 8.415, 6.673], [5.967, 9.873, 4.757], [0.027, 0.011, 8.572], [0.011, 1.454, 10.454], [1.999, 2.827, 10.47], [1.996, 4.267, 8.576], [0.03, 11.297, 12.375], [0.004, 1.472, 14.279], [1.973, 2.832, 14.255], [1.993, 4.263, 12.367], [0.029, 5.66, 8.575], [0.01, 7.075, 10.476], [1.999, 8.457, 10.472], [1.995, 9.901, 8.574], [0.003, 5.633, 12.364], [0.003, 7.084, 14.247], [2.003, 8.434, 14.248], [2.021, 9.878, 12.368], [3.969, 11.287, 8.594], [3.983, 1.43, 10.476], [5.99, 2.795, 10.498], [5.993, 4.266, 8.578], [3.965, 11.277, 12.348], [3.99, 1.452, 14.251], [6.016, 2.822, 14.253], [5.997, 4.259, 12.372], [3.965, 5.651, 8.571], [3.985, 7.066, 10.472], [5.993, 8.41, 10.474], [5.996, 9.9, 8.577], [3.993, 5.626, 12.37], [3.993, 7.076, 14.254], [5.989, 8.411, 14.284], [5.967, 9.878, 12.38], [7.99, 0.014, 16.201], [7.99, 1.404, 18.222], [1.997, 2.825, 18.218], [1.995, 4.231, 16.207], [7.99, 0.001, 20.228], [7.991, 1.411, 22.229], [1.998, 2.826, 22.227], [1.998, 4.234, 20.223], [7.991, 0.001, 24.23], [7.99, 1.41, 26.231], [1.998, 2.826, 26.233], [1.998, 4.235, 24.23], [7.992, 0.002, 28.234], [7.998, 1.395, 30.252], [1.998, 2.844, 30.258], [1.998, 4.232, 28.238], [7.991, 5.671, 16.202], [7.99, 7.059, 18.222], [1.996, 8.478, 18.22], [1.994, 9.864, 16.195], [7.991, 5.65, 20.224], [7.991, 7.059, 22.228], [1.998, 8.475, 22.227], [1.998, 9.885, 20.225], [7.991, 5.65, 24.23], [7.99, 7.059, 26.233], [1.998, 8.475, 26.234], [1.998, 9.884, 24.23], [7.992, 5.653, 28.239], [7.998, 7.048, 30.258], [1.997, 8.501, 30.263], [1.998, 9.883, 28.237], [3.995, -0.006, 16.222], [3.996, 1.404, 18.226], [5.994, 2.828, 18.218], [5.996, 4.231, 16.205], [3.996, 0.001, 20.231], [3.995, 1.411, 22.23], [5.993, 2.826, 22.226], [5.993, 4.234, 20.223], [3.995, 0.001, 24.231], [3.995, 1.41, 26.233], [5.993, 2.826, 26.228], [5.993, 4.236, 24.227], [3.994, 0.002, 28.236], [3.988, 1.396, 30.254], [5.993, 2.82, 30.236], [5.993, 4.231, 28.232], [3.994, 5.663, 16.203], [3.996, 7.06, 18.219], [5.994, 8.479, 18.229], [5.997, 9.864, 16.208], [3.995, 5.651, 20.223], [3.995, 7.06, 22.227], [5.993, 8.474, 22.229], [5.993, 9.885, 20.231], [3.995, 5.65, 24.229], [3.995, 7.059, 26.233], [5.993, 8.475, 26.226], [5.993, 9.885, 24.228], [3.994, 5.653, 28.239], [3.987, 7.05, 30.257], [5.993, 8.475, 30.231], [5.993, 9.881, 28.226]]}, "run_times": ["r²SCAN+rVV10 relaxation of a strained layer in VASP, 2 runs (4 to 32 atoms): 65 to 856 s each on 16 vCPUs (AMD EPYC, Intel Xeon).", "r²SCAN and HSE06 levels of a strained layer in VASP, 2 runs (4 to 32 atoms): 246 to 536 s each on 16 vCPUs (Intel Xeon).", "r²SCAN levels of a strained layer, without and with spin–orbit coupling, in VASP, 2 runs (4 to 32 atoms): 62 to 286 s each on 16 vCPUs (AMD EPYC, Intel Xeon).", "r²SCAN relaxation of the superlattice in VASP (128 atoms): 1,157 s on 60 vCPUs (AMD EPYC)."]}